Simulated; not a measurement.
{"formula": "BaCaSn", "space_group": "Pnma", "property": "electronic permittivity and Born charges", "method": {"name": "HSE06 perturbation theory, with the ions held, on the structure from r²SCAN", "program": "dft", "known_error": "In our tests of HSE06 on 19 crystals without moments, the electronic permittivity was typically 2% from the measured one, and at worst 35% too low."}, "notes": ["The structure's stability wasn't tested in HSE06.", "The values leave out spin–orbit coupling."], "caution": "Some of these results are doubtful; see the notes after them.", "values": {"electronic_permittivity": null, "refractive_index": null, "principal_refractive_indices": null, "birefringence": null, "reflectance_below_the_gap": null, "electronic_polarisability_Å3_per_formula_unit": null, "electronic_permittivity_tensor": null, "born_charges_e": null}, "structure": {"cell": {"a": 8.898, "b": 5.318, "c": 9.674}, "sites": [["Ba", "4c", 0.0207, 0.25, 0.1818], ["Ca", "4c", 0.1441, 0.25, 0.5728], ["Sn", "4c", 0.2768, 0.25, 0.8929]], "relaxed_in": "r²SCAN", "starting_structure": "a calculated one from the Materials Project"}, "ground_state": {"method": "r²SCAN", "program": "dft", "energy_above_hull_meV_per_atom": 0, "magnetic_order": "none"}, "notes_on_the_results": {"notes": ["The numbers that follow are only as calculated, and are too unsure to count as results. The response to a field didn't converge with the k-points of our usual mesh, and no finer one was run.", "Electronic permittivity ε∞, with the ions held: 13.05 along a, 12.37 along b and 12.57 along c, with a mean of 12.66. Well below the gap and above the vibrations, the mean gives a refractive index of 3.559, and the birefringence is 0.095.", "Born charges in e, as means over directions: Ba +2.41 (principal values +2.15, +2.49 and +2.59), Ca +1.67, Sn −4.08.", "Where the gap without exact exchange is narrow or closed, as it is here, HSE06's electronic permittivity can be far off.", "The remaining notes are on the crystal's structure and ground state.", "At its size, the gap in r²SCAN is typically 20 to 40% too narrow, by our tests, and can be under half the real one."]}, "run_times": {"this_property": ["HSE06 single point (12 atoms, 24 k-points): 32 s on 16 vCPUs (AMD EPYC).", "HSE06 DFPT permittivity and Born charges with their ground state (12 atoms, 24 k-points): 17 min on 32 vCPUs (AMD EPYC).", "Together these used 9.2 vCPU-hours."]}}